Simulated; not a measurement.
{"formula": "CsTlPb", "space_group": "Cm", "property": "electric field gradients and quadrupole couplings", "method": {"name": "r²SCAN", "program": "dft", "known_error": "In our tests on 74 crystals, 83 quadrupole couplings of various elements lay typically 10% from the measured ones, and within 25% four times in five, though small ones can be far off."}, "notes": ["The gradients are for atoms at rest. Vzz is the tensor's principal value of largest size. A coupling is the size of eQVzz/h, for the isotope's tabulated quadrupole moment Q (Stone, IAEA, INDC(NDS)-0833, 2021). A site's number counts its element's sites in the structure's order.", "Spin–orbit coupling is left out, which can move the gradients at and beside Tl and Pb. In our tests it moved some heavy elements' by next to nothing, and Bi's in Bi₂Se₃ by over half."], "caution": "Some of these results are doubtful; see the notes after them.", "values": {"sites": {"Cs1": {"Vzz_1e21_V_per_m2": 3.82, "asymmetry": 0.51, "Vzz_axis": "along b", "isotope": "133Cs", "quadrupole_coupling_size_MHz": 0.316, "highest_NQR_line_MHz": 0.066}, "Cs2": {"Vzz_1e21_V_per_m2": -3.96, "asymmetry": 0.93, "Vzz_axis": "along c", "isotope": "133Cs", "quadrupole_coupling_size_MHz": 0.328, "highest_NQR_line_MHz": 0.064}, "Tl1": {"Vzz_1e21_V_per_m2": 10.6, "asymmetry": 0.41}, "Tl2": {"Vzz_1e21_V_per_m2": 11.8, "asymmetry": 0.1}, "Pb1": {"Vzz_1e21_V_per_m2": -5.05, "asymmetry": 0.5}, "Pb2": {"Vzz_1e21_V_per_m2": -3.56, "asymmetry": 0.79}}}, "structure": {"cell": {"a": 16.457, "b": 4.541, "c": 8.268, "beta": 119.56}, "sites": [["Cs", "2a", 0, 0, 0], ["Cs", "2a", 0.3255, 0, 0.3249], ["Tl", "2a", 0.0468, 0, 0.5471], ["Tl", "2a", 0.6624, 0, 0.4569], ["Pb", "2a", 0.2725, 0, 0.7727], ["Pb", "2a", 0.6667, 0, 0.8589]], "relaxed_in": "r²SCAN", "starting_structure": "a calculated one from the Open Quantum Materials Database"}, "ground_state": {"method": "r²SCAN", "program": "dft", "energy_above_hull_meV_per_atom": 10, "magnetic_order": "none"}, "notes_on_the_results": {"notes": ["At Tl1, Tl2, Pb1 and Pb2, a coarser mesh of k-points may change the gradient by up to a quarter, or by 0.04 × 10²¹ V/m² where it is small.", "We haven't compared a gradient at Tl1, Tl2, Pb1 and Pb2 with measurement, so the known error doesn't cover it.", "Where the asymmetry is near 1, Vzz's sign and axis say little."]}, "run_times": {"this_property": ["r²SCAN single point with electric field gradients, 2 runs (6 atoms): 39 s (768 k-points) and 68 s (1,568 k-points) on 16 vCPUs (Intel Xeon)."]}}